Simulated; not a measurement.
{"material": "Pb in Ti", "family": "solutes and basal stacking faults in ruthenium and titanium", "design": {"metal": "Ti", "solute": "Pb"}, "subject": "A solute's effect on the basal stacking fault I₂ of an hcp metal", "method": "The DFT code: r²SCAN with PAW at 420 eV and Gaussian smearing of 0.2 eV, extrapolated to none. Periodic stacks of six basal layers of four atoms, with and without the intrinsic fault I₂, have their atoms relaxed in a fixed cell, on a mesh of 17×17×6 k-points in Ru and 15×15×6 in Ti. A solute's volume comes from the stress in a crystal of 96 atoms, which the learned potential PET-OMat (for Ru) or PET-MAD (for Ti) relaxes first. V, Cr, Mn, Fe and Co are given a starting spin. If that potential finds that a rattle lowers any stack with the solute, all four start from its rattled minima, on a coarser mesh.", "check_against_measurements": {"summary": "No measured slope was found for any hcp metal, so the checks are on others. Five solutes' slopes in Cu and Ag were off by 60% of their size, and the ratio between two pure fcc metals' faults by about 30%. A sixth slope, of Mg in Al (Kritzinger 1967), whose measured change is within its own error, was missed by 36 mJ/m² for each at.%. The one hcp metal with a measured fault, Co, came out with the wrong sign (−75 mJ/m², against 27, Korner 1983), and so isn't offered.", "properties": {"slope of the stacking-fault energy": {"bar": "unchecked", "least_change_taken_as_resolved": "20 mJ/m² per at.%"}}}, "limits": "All is at 0 K. The solute takes the place of a metal atom and lies at random, so it doesn't gather at the fault, and whether it would dissolve or precipitate isn't tested. Each solute has six images of itself two bond lengths away in its layer, with their spins parallel, and the slope is that between 0 and 4.2 at.%. A solute with spin starts from one state in each cell, and no lower one is sought.", "values": [{"property": "volume that one dissolved atom adds", "value": 6.013, "unit": "Å³"}, {"property": "stacking-fault energy of the pure metal", "value": 349.498, "unit": "mJ/m²"}, {"property": "slope of the stacking-fault energy", "value": -32.586, "unit": "mJ/m² per at.%"}], "report": "Ti is hcp here, with a = 2.935 Å, c = 4.637 Å and a bulk modulus of 118 GPa.\nIn the grain, Pb (in place of one Ti, 12 neighbours at 2.94–2.97 Å and the next at 4.16) changes the volume by +6.01 Å³, or +35% of one Ti atom's. The learned potential PET-MAD relaxed that cell, and r²SCAN relaxed it further.\nAt 0 K, the intrinsic stacking fault of pure Ti costs 349.5 mJ/m². With Pb as a quarter of the first, second or third layer from the fault, it costs 108.9, 197.7 or 334.6. Their mean, 213.7, stands for a random solution of 4.2 at.%, at that solution's own volume, so each at.% changes the fault's energy by -32.59 mJ/m².", "cells": [{"cell": "clean grain", "k_mesh": [5, 5, 4], "energy_eV": -240419.26746947475, "stress_GPa": [[-0.0823, -0.0, 0.0], [-0.0, -0.0823, 0.0], [0.0, 0.0, -0.0944]], "total_site_moment_bohr_magnetons": 0.0, "start_made_by": "the ideal lattice", "start_angstrom": {"symbols": ["Ti", "Ti", "Ti", "Ti", "Ti", "Ti", "Ti", "Ti", "Ti", "Ti", "Ti", "Ti", "Ti", "Ti", "Ti", "Ti", "Ti", "Ti", "Ti", "Ti", "Ti", "Ti", "Ti", "Ti", "Ti", "Ti", "Ti", "Ti", "Ti", "Ti", "Ti", "Ti", "Ti", "Ti", "Ti", "Ti", "Ti", "Ti", "Ti", "Ti", "Ti", "Ti", "Ti", "Ti", "Ti", "Ti", "Ti", "Ti", "Ti", "Ti", "Ti", "Ti", "Ti", "Ti", "Ti", "Ti", "Ti", "Ti", "Ti", "Ti", "Ti", "Ti", "Ti", "Ti", "Ti", "Ti", "Ti", "Ti", "Ti", "Ti", "Ti", "Ti", "Ti", "Ti", "Ti", "Ti", "Ti", "Ti", "Ti", "Ti", "Ti", "Ti", "Ti", "Ti", "Ti", "Ti", "Ti", "Ti", "Ti", "Ti", "Ti", "Ti", "Ti", "Ti", "Ti", "Ti"], "cell": [[11.7404, 0.0, 0.0], [-5.8702, 10.167485, 0.0], [0.0, 0.0, 13.9107]], "positions": [[0.0, 0.0, 0.0], [0.0, 1.694581, 2.31845], [0.0, 0.0, 4.6369], [0.0, 1.694581, 6.95535], [0.0, 0.0, 9.2738], [0.0, 1.694581, 11.59225], [-1.46755, 2.541871, 0.0], [-1.46755, 4.236452, 2.31845], [-1.46755, 2.541871, 4.6369], [-1.46755, 4.236452, 6.95535], [-1.46755, 2.541871, 9.2738], [-1.46755, 4.236452, 11.59225], [-2.9351, 5.083742, 0.0], [-2.9351, 6.778323, 2.31845], [-2.9351, 5.083742, 4.6369], [-2.9351, 6.778323, 6.95535], [-2.9351, 5.083742, 9.2738], [-2.9351, 6.778323, 11.59225], [-4.40265, 7.625613, 0.0], [-4.40265, 9.320194, 2.31845], [-4.40265, 7.625613, 4.6369], [-4.40265, 9.320194, 6.95535], [-4.40265, 7.625613, 9.2738], [-4.40265, 9.320194, 11.59225], [2.9351, 0.0, 0.0], [2.9351, 1.694581, 2.31845], [2.9351, 0.0, 4.6369], [2.9351, 1.694581, 6.95535], [2.9351, 0.0, 9.2738], [2.9351, 1.694581, 11.59225], [1.46755, 2.541871, 0.0], [1.46755, 4.236452, 2.31845], [1.46755, 2.541871, 4.6369], [1.46755, 4.236452, 6.95535], [1.46755, 2.541871, 9.2738], [1.46755, 4.236452, 11.59225], [0.0, 5.083742, 0.0], [0.0, 6.778323, 2.31845], [0.0, 5.083742, 4.6369], [0.0, 6.778323, 6.95535], [0.0, 5.083742, 9.2738], [0.0, 6.778323, 11.59225], [-1.46755, 7.625613, 0.0], [-1.46755, 9.320194, 2.31845], [-1.46755, 7.625613, 4.6369], [-1.46755, 9.320194, 6.95535], [-1.46755, 7.625613, 9.2738], [-1.46755, 9.320194, 11.59225], [5.8702, 0.0, 0.0], [5.8702, 1.694581, 2.31845], [5.8702, 0.0, 4.6369], [5.8702, 1.694581, 6.95535], [5.8702, 0.0, 9.2738], [5.8702, 1.694581, 11.59225], [4.40265, 2.541871, 0.0], [4.40265, 4.236452, 2.31845], [4.40265, 2.541871, 4.6369], [4.40265, 4.236452, 6.95535], [4.40265, 2.541871, 9.2738], [4.40265, 4.236452, 11.59225], [2.9351, 5.083742, 0.0], [2.9351, 6.778323, 2.31845], [2.9351, 5.083742, 4.6369], [2.9351, 6.778323, 6.95535], [2.9351, 5.083742, 9.2738], [2.9351, 6.778323, 11.59225], [1.46755, 7.625613, 0.0], [1.46755, 9.320194, 2.31845], [1.46755, 7.625613, 4.6369], [1.46755, 9.320194, 6.95535], [1.46755, 7.625613, 9.2738], [1.46755, 9.320194, 11.59225], [8.8053, 0.0, 0.0], [8.8053, 1.694581, 2.31845], [8.8053, 0.0, 4.6369], [8.8053, 1.694581, 6.95535], [8.8053, 0.0, 9.2738], [8.8053, 1.694581, 11.59225], [7.33775, 2.541871, 0.0], [7.33775, 4.236452, 2.31845], [7.33775, 2.541871, 4.6369], [7.33775, 4.236452, 6.95535], [7.33775, 2.541871, 9.2738], [7.33775, 4.236452, 11.59225], [5.8702, 5.083742, 0.0], [5.8702, 6.778323, 2.31845], [5.8702, 5.083742, 4.6369], [5.8702, 6.778323, 6.95535], [5.8702, 5.083742, 9.2738], [5.8702, 6.778323, 11.59225], [4.40265, 7.625613, 0.0], [4.40265, 9.320194, 2.31845], [4.40265, 7.625613, 4.6369], [4.40265, 9.320194, 6.95535], [4.40265, 7.625613, 9.2738], [4.40265, 9.320194, 11.59225]]}, "relaxed_by_dft_angstrom": {"symbols": ["Ti", "Ti", "Ti", "Ti", "Ti", "Ti", "Ti", "Ti", "Ti", "Ti", "Ti", "Ti", "Ti", "Ti", "Ti", "Ti", "Ti", "Ti", "Ti", "Ti", "Ti", "Ti", "Ti", "Ti", "Ti", "Ti", "Ti", "Ti", "Ti", "Ti", "Ti", "Ti", "Ti", "Ti", "Ti", "Ti", "Ti", "Ti", "Ti", "Ti", "Ti", "Ti", "Ti", "Ti", "Ti", "Ti", "Ti", "Ti", "Ti", "Ti", "Ti", "Ti", "Ti", "Ti", "Ti", "Ti", "Ti", "Ti", "Ti", "Ti", "Ti", "Ti", "Ti", "Ti", "Ti", "Ti", "Ti", "Ti", "Ti", "Ti", "Ti", "Ti", "Ti", "Ti", "Ti", "Ti", "Ti", "Ti", "Ti", "Ti", "Ti", "Ti", "Ti", "Ti", "Ti", "Ti", "Ti", "Ti", "Ti", "Ti", "Ti", "Ti", "Ti", "Ti", "Ti", "Ti"], "cell": [[11.7404, 0.0, 0.0], [-5.8702, 10.167485, 0.0], [0.0, 0.0, 13.9107]], "positions": [[-0.0, -0.0, -0.0], [0.0, 1.694581, 2.31845], [-0.0, -0.0, 4.6369], [0.0, 1.694581, 6.95535], [-0.0, -0.0, 9.2738], [0.0, 1.694581, 11.59225], [-1.46755, 2.541871, -0.0], [-1.46755, 4.236452, 2.31845], [-1.46755, 2.541871, 4.6369], [-1.46755, 4.236452, 6.95535], [-1.46755, 2.541871, 9.2738], [-1.46755, 4.236452, 11.59225], [-2.9351, 5.083742, -0.0], [-2.9351, 6.778323, 2.31845], [-2.9351, 5.083742, 4.6369], [-2.9351, 6.778323, 6.95535], [-2.9351, 5.083742, 9.2738], [-2.9351, 6.778323, 11.59225], [-4.40265, 7.625613, -0.0], [-4.40265, 9.320194, 2.31845], [-4.40265, 7.625613, 4.6369], [-4.40265, 9.320194, 6.95535], [-4.40265, 7.625613, 9.2738], [-4.40265, 9.320194, 11.59225], [2.9351, -0.0, -0.0], [2.9351, 1.694581, 2.31845], [2.9351, -0.0, 4.6369], [2.9351, 1.694581, 6.95535], [2.9351, -0.0, 9.2738], [2.9351, 1.694581, 11.59225], [1.46755, 2.541871, -0.0], [1.46755, 4.236452, 2.31845], [1.46755, 2.541871, 4.6369], [1.46755, 4.236452, 6.95535], [1.46755, 2.541871, 9.2738], [1.46755, 4.236452, 11.59225], [-0.0, 5.083742, -0.0], [-0.0, 6.778323, 2.31845], [-0.0, 5.083742, 4.6369], [-0.0, 6.778323, 6.95535], [-0.0, 5.083742, 9.2738], [-0.0, 6.778323, 11.59225], [-1.46755, 7.625613, -0.0], [-1.46755, 9.320194, 2.31845], [-1.46755, 7.625613, 4.6369], [-1.46755, 9.320194, 6.95535], [-1.46755, 7.625613, 9.2738], [-1.46755, 9.320194, 11.59225], [5.8702, -0.0, -0.0], [5.8702, 1.694581, 2.31845], [5.8702, -0.0, 4.6369], [5.8702, 1.694581, 6.95535], [5.8702, -0.0, 9.2738], [5.8702, 1.694581, 11.59225], [4.40265, 2.541871, -0.0], [4.40265, 4.236452, 2.31845], [4.40265, 2.541871, 4.6369], [4.40265, 4.236452, 6.95535], [4.40265, 2.541871, 9.2738], [4.40265, 4.236452, 11.59225], [2.9351, 5.083742, -0.0], [2.9351, 6.778323, 2.31845], [2.9351, 5.083742, 4.6369], [2.9351, 6.778323, 6.95535], [2.9351, 5.083742, 9.2738], [2.9351, 6.778323, 11.59225], [1.46755, 7.625613, -0.0], [1.46755, 9.320194, 2.31845], [1.46755, 7.625613, 4.6369], [1.46755, 9.320194, 6.95535], [1.46755, 7.625613, 9.2738], [1.46755, 9.320194, 11.59225], [8.8053, -0.0, -0.0], [8.8053, 1.694581, 2.31845], [8.8053, -0.0, 4.6369], [8.8053, 1.694581, 6.95535], [8.8053, -0.0, 9.2738], [8.8053, 1.694581, 11.59225], [7.33775, 2.541871, -0.0], [7.33775, 4.236452, 2.31845], [7.33775, 2.541871, 4.6369], [7.33775, 4.236452, 6.95535], [7.33775, 2.541871, 9.2738], [7.33775, 4.236452, 11.59225], [5.8702, 5.083742, -0.0], [5.8702, 6.778323, 2.31845], [5.8702, 5.083742, 4.6369], [5.8702, 6.778323, 6.95535], [5.8702, 5.083742, 9.2738], [5.8702, 6.778323, 11.59225], [4.40265, 7.625613, -0.0], [4.40265, 9.320194, 2.31845], [4.40265, 7.625613, 4.6369], [4.40265, 9.320194, 6.95535], [4.40265, 7.625613, 9.2738], [4.40265, 9.320194, 11.59225]]}}, {"cell": "grain with one Pb", "site": "in place of one Ti, 12 neighbours at 2.94–2.97 Å and the next at 4.16", "energy_from_the_grain_eV": 0.0, "k_mesh": [5, 5, 4], "energy_eV": -249835.89282850758, "stress_GPa": [[-0.3997, -0.0, -0.0], [-0.0, -0.3997, -0.0], [-0.0, -0.0, -0.7361]], "total_site_moment_bohr_magnetons": 0.0, "start_made_by": "relaxation in the learned potential PET-MAD", "start_angstrom": {"symbols": ["Pb", "Ti", "Ti", "Ti", "Ti", "Ti", "Ti", "Ti", "Ti", "Ti", "Ti", "Ti", "Ti", "Ti", "Ti", "Ti", "Ti", "Ti", "Ti", "Ti", "Ti", "Ti", "Ti", "Ti", "Ti", "Ti", "Ti", "Ti", "Ti", "Ti", "Ti", "Ti", "Ti", "Ti", "Ti", "Ti", "Ti", "Ti", "Ti", "Ti", "Ti", "Ti", "Ti", "Ti", "Ti", "Ti", "Ti", "Ti", "Ti", "Ti", "Ti", "Ti", "Ti", "Ti", "Ti", "Ti", "Ti", "Ti", "Ti", "Ti", "Ti", "Ti", "Ti", "Ti", "Ti", "Ti", "Ti", "Ti", "Ti", "Ti", "Ti", "Ti", "Ti", "Ti", "Ti", "Ti", "Ti", "Ti", "Ti", "Ti", "Ti", "Ti", "Ti", "Ti", "Ti", "Ti", "Ti", "Ti", "Ti", "Ti", "Ti", "Ti", "Ti", "Ti", "Ti", "Ti"], "cell": [[11.7404, 0.0, 0.0], [-5.8702, 10.167485, 0.0], [0.0, 0.0, 13.9107]], "positions": [[0.000944, 0.003896, 0.004883], [0.000944, 1.725545, 2.370907], [0.000944, 0.003896, 4.619705], [0.000944, 1.692428, 6.960233], [0.000944, 0.003896, 9.300762], [0.000944, 1.725545, 11.549559], [-1.523181, 2.55976, 0.004883], [-1.4674, 4.233699, 2.326712], [-1.46462, 2.548905, 4.653633], [-1.462506, 4.24525, 6.960233], [-1.46462, 2.548905, 9.266834], [-1.4674, 4.233699, 11.593754], [-2.916941, 5.097578, 0.004883], [-2.940311, 6.784856, 2.326712], [-2.938457, 5.085156, 4.642127], [-2.927861, 6.783319, 6.960233], [-2.938457, 5.085156, 9.278339], [-2.940311, 6.784856, 11.593754], [-4.417876, 7.573518, 0.004883], [-4.378265, 9.310557, 2.370907], [-4.397996, 7.629661, 4.653633], [-4.406945, 9.327115, 6.960233], [-4.397996, 7.629661, 9.266834], [-4.378265, 9.310557, 11.549559], [2.97645, 0.045896, 0.004883], [2.957814, 1.711046, 2.353918], [2.937768, 0.000608, 4.653633], [2.939967, 1.700742, 6.960233], [2.937768, 0.000608, 9.266834], [2.957814, 1.711046, 11.566548], [1.525069, 2.55976, 0.004883], [1.469288, 4.233699, 2.326712], [1.466508, 2.548905, 4.653633], [1.464394, 4.24525, 6.960233], [1.466508, 2.548905, 9.266834], [1.469288, 4.233699, 11.593754], [0.000944, 5.055998, 0.004883], [0.000944, 6.782219, 2.305276], [0.000944, 5.090075, 4.637131], [0.000944, 6.782219, 6.960233], [0.000944, 5.090075, 9.283335], [0.000944, 6.782219, 11.61519], [-1.494008, 7.64533, 0.004883], [-1.471967, 9.328103, 2.326712], [-1.464496, 7.628292, 4.637131], [-1.464411, 9.318089, 6.960233], [-1.464496, 7.628292, 9.283335], [-1.471967, 9.328103, 11.593754], [5.871144, -0.015982, 0.004883], [5.871144, 1.698337, 2.317553], [5.871144, 0.008862, 4.642127], [5.871144, 1.694775, 6.960233], [5.871144, 0.008862, 9.278339], [5.871144, 1.698337, 11.602913], [4.397249, 2.542104, 0.004883], [4.403473, 4.240418, 2.317553], [4.411159, 2.550135, 4.648814], [4.400388, 4.242199, 6.960233], [4.411159, 2.550135, 9.271652], [4.403473, 4.240418, 11.602913], [2.918829, 5.097578, 0.004883], [2.942199, 6.784856, 2.326712], [2.940345, 5.085156, 4.642127], [2.929749, 6.783319, 6.960233], [2.940345, 5.085156, 9.278339], [2.942199, 6.784856, 11.593754], [1.495896, 7.64533, 0.004883], [1.473855, 9.328103, 2.326712], [1.466384, 7.628292, 4.637131], [1.466299, 9.318089, 6.960233], [1.466384, 7.628292, 9.283335], [1.473855, 9.328103, 11.593754], [8.765838, 0.045896, 0.004883], [8.784474, 1.711046, 2.353918], [8.80452, 0.000608, 4.653633], [8.802321, 1.700742, 6.960233], [8.80452, 0.000608, 9.266834], [8.784474, 1.711046, 11.566548], [7.345039, 2.542104, 0.004883], [7.338815, 4.240418, 2.317553], [7.331129, 2.550135, 4.648814], [7.3419, 4.242199, 6.960233], [7.331129, 2.550135, 9.271652], [7.338815, 4.240418, 11.602913], [5.871144, 5.094965, 0.004883], [5.871144, 6.757081, 2.353918], [5.871144, 5.078903, 4.648814], [5.871144, 6.777689, 6.960233], [5.871144, 5.078903, 9.271652], [5.871144, 6.757081, 11.566548], [4.419764, 7.573518, 0.004883], [4.380153, 9.310557, 2.370907], [4.399884, 7.629661, 4.653633], [4.408833, 9.327115, 6.960233], [4.399884, 7.629661, 9.266834], [4.380153, 9.310557, 11.549559]]}, "relaxed_by_dft_angstrom": {"symbols": ["Pb", "Ti", "Ti", "Ti", "Ti", "Ti", "Ti", "Ti", "Ti", "Ti", "Ti", "Ti", "Ti", "Ti", "Ti", "Ti", "Ti", "Ti", "Ti", "Ti", "Ti", "Ti", "Ti", "Ti", "Ti", "Ti", "Ti", "Ti", "Ti", "Ti", "Ti", "Ti", "Ti", "Ti", "Ti", "Ti", "Ti", "Ti", "Ti", "Ti", "Ti", "Ti", "Ti", "Ti", "Ti", "Ti", "Ti", "Ti", "Ti", "Ti", "Ti", "Ti", "Ti", "Ti", "Ti", "Ti", "Ti", "Ti", "Ti", "Ti", "Ti", "Ti", "Ti", "Ti", "Ti", "Ti", "Ti", "Ti", "Ti", "Ti", "Ti", "Ti", "Ti", "Ti", "Ti", "Ti", "Ti", "Ti", "Ti", "Ti", "Ti", "Ti", "Ti", "Ti", "Ti", "Ti", "Ti", "Ti", "Ti", "Ti", "Ti", "Ti", "Ti", "Ti", "Ti", "Ti"], "cell": [[11.7404, 0.0, 0.0], [-5.8702, 10.167485, 0.0], [0.0, 0.0, 13.9107]], "positions": [[0.000944, 0.003896, 0.004883], [0.000944, 1.728263, 2.380319], [0.000944, 0.003896, 4.610631], [0.000944, 1.68661, 6.960233], [0.000944, 0.003896, 9.309835], [0.000944, 1.728263, 11.540147], [-1.504808, 2.559554, 0.004883], [-1.47333, 4.234199, 2.334082], [-1.465732, 2.547617, 4.654042], [-1.463019, 4.246003, 6.960233], [-1.465732, 2.547617, 9.266424], [-1.47333, 4.234199, 11.586384], [-2.925806, 5.092459, 0.004883], [-2.942844, 6.779471, 2.334082], [-2.938456, 5.085156, 4.646167], [-2.927466, 6.782499, 6.960233], [-2.938456, 5.085156, 9.274299], [-2.942844, 6.779471, 11.586384], [-4.408868, 7.589532, 0.004883], [-4.375911, 9.309198, 2.380319], [-4.399667, 7.629342, 4.654042], [-4.411984, 9.330024, 6.960233], [-4.399667, 7.629342, 9.266424], [-4.375911, 9.309198, 11.540147], [2.967085, 0.030087, 0.004883], [2.972257, 1.719385, 2.360676], [2.937209, 0.002215, 4.654042], [2.93742, 1.699272, 6.960233], [2.937209, 0.002215, 9.266424], [2.972257, 1.719385, 11.55979], [1.506696, 2.559554, 0.004883], [1.475218, 4.234199, 2.334082], [1.46762, 2.547617, 4.654042], [1.464907, 4.246003, 6.960233], [1.46762, 2.547617, 9.266424], [1.475218, 4.234199, 11.586384], [0.000944, 5.071987, 0.004883], [0.000944, 6.782219, 2.306731], [0.000944, 5.091972, 4.635663], [0.000944, 6.782219, 6.960233], [0.000944, 5.091972, 9.284803], [0.000944, 6.782219, 11.613735], [-1.480161, 7.637336, 0.004883], [-1.468569, 9.332989, 2.334082], [-1.462853, 7.627343, 4.635663], [-1.463503, 9.318157, 6.960233], [-1.462853, 7.627343, 9.284803], [-1.468569, 9.332989, 11.586384], [5.871144, -0.005745, 0.004883], [5.871144, 1.708002, 2.324756], [5.871144, 0.008861, 4.646167], [5.871144, 1.693499, 6.960233], [5.871144, 0.008861, 9.274299], [5.871144, 1.708002, 11.59571], [4.415429, 2.5526, 0.004883], [4.411843, 4.235586, 2.324756], [4.409585, 2.549226, 4.654669], [4.399283, 4.242837, 6.960233], [4.409585, 2.549226, 9.265797], [4.411843, 4.235586, 11.59571], [2.927694, 5.092459, 0.004883], [2.944732, 6.779471, 2.334082], [2.940344, 5.085156, 4.646167], [2.929354, 6.782499, 6.960233], [2.940344, 5.085156, 9.274299], [2.944732, 6.779471, 11.586384], [1.482049, 7.637336, 0.004883], [1.470457, 9.332989, 2.334082], [1.464741, 7.627343, 4.635663], [1.465391, 9.318157, 6.960233], [1.464741, 7.627343, 9.284803], [1.470457, 9.332989, 11.586384], [8.775203, 0.030087, 0.004883], [8.770031, 1.719385, 2.360676], [8.805079, 0.002215, 4.654042], [8.804868, 1.699272, 6.960233], [8.805079, 0.002215, 9.266424], [8.770031, 1.719385, 11.55979], [7.326859, 2.5526, 0.004883], [7.330445, 4.235586, 2.324756], [7.332703, 2.549226, 4.654669], [7.343005, 4.242837, 6.960233], [7.332703, 2.549226, 9.265797], [7.330445, 4.235586, 11.59571], [5.871144, 5.073973, 0.004883], [5.871144, 6.740404, 2.360676], [5.871144, 5.080721, 4.654669], [5.871144, 6.78063, 6.960233], [5.871144, 5.080721, 9.265797], [5.871144, 6.740404, 11.55979], [4.410756, 7.589532, 0.004883], [4.377799, 9.309198, 2.380319], [4.401555, 7.629342, 4.654042], [4.413872, 9.330024, 6.960233], [4.401555, 7.629342, 9.266424], [4.377799, 9.309198, 11.540147]]}}, {"cell": "close-packed stack, pure, with no fault", "k_mesh": [15, 15, 6], "energy_eV": -60104.81700104462, "stress_GPa": [[-0.0911, -0.0, 0.0], [-0.0, -0.0911, 0.0], [0.0, 0.0, -0.0926]], "total_site_moment_bohr_magnetons": 0.0, "start_made_by": "the ideal lattice", "start_angstrom": {"symbols": ["Ti", "Ti", "Ti", "Ti", "Ti", "Ti", "Ti", "Ti", "Ti", "Ti", "Ti", "Ti", "Ti", "Ti", "Ti", "Ti", "Ti", "Ti", "Ti", "Ti", "Ti", "Ti", "Ti", "Ti"], "cell": [[5.87, 0.0, 0.0], [2.935, 5.083569, 0.0], [0.0, 0.0, 13.911]], "positions": [[0.0, 0.0, 0.0], [7.3375, 4.236308, 2.3185], [1.4675, 2.541785, 0.0], [5.87, 1.694523, 2.3185], [2.935, 0.0, 0.0], [4.4025, 4.236308, 2.3185], [4.4025, 2.541785, 0.0], [2.935, 1.694523, 2.3185], [0.0, 0.0, 4.637], [7.3375, 4.236308, 6.9555], [1.4675, 2.541785, 4.637], [5.87, 1.694523, 6.9555], [2.935, 0.0, 4.637], [4.4025, 4.236308, 6.9555], [4.4025, 2.541785, 4.637], [2.935, 1.694523, 6.9555], [0.0, 0.0, 9.274], [7.3375, 4.236308, 11.5925], [1.4675, 2.541785, 9.274], [5.87, 1.694523, 11.5925], [2.935, 0.0, 9.274], [4.4025, 4.236308, 11.5925], [4.4025, 2.541785, 9.274], [2.935, 1.694523, 11.5925]]}, "relaxed_by_dft_angstrom": {"symbols": ["Ti", "Ti", "Ti", "Ti", "Ti", "Ti", "Ti", "Ti", "Ti", "Ti", "Ti", "Ti", "Ti", "Ti", "Ti", "Ti", "Ti", "Ti", "Ti", "Ti", "Ti", "Ti", "Ti", "Ti"], "cell": [[5.87, 0.0, 0.0], [2.935, 5.083569, 0.0], [0.0, 0.0, 13.911]], "positions": [[-0.0, 0.0, 0.0], [7.3375, 4.236308, 2.3185], [1.4675, 2.541785, 0.0], [5.87, 1.694523, 2.3185], [2.935, 0.0, 0.0], [4.4025, 4.236308, 2.3185], [4.4025, 2.541785, 0.0], [2.935, 1.694523, 2.3185], [-0.0, 0.0, 4.637], [7.3375, 4.236308, 6.9555], [1.4675, 2.541785, 4.637], [5.87, 1.694523, 6.9555], [2.935, 0.0, 4.637], [4.4025, 4.236308, 6.9555], [4.4025, 2.541785, 4.637], [2.935, 1.694523, 6.9555], [-0.0, 0.0, 9.274], [7.3375, 4.236308, 11.5925], [1.4675, 2.541785, 9.274], [5.87, 1.694523, 11.5925], [2.935, 0.0, 9.274], [4.4025, 4.236308, 11.5925], [4.4025, 2.541785, 9.274], [2.935, 1.694523, 11.5925]]}}, {"cell": "close-packed stack, pure, with a fault", "k_mesh": [15, 15, 6], "energy_eV": -60104.166062664975, "stress_GPa": [[0.0061, 0.0, -0.0003], [0.0, 0.0061, 0.0002], [-0.0003, 0.0002, -1.2946]], "total_site_moment_bohr_magnetons": 0.0, "start_made_by": "the ideal lattice", "start_angstrom": {"symbols": ["Ti", "Ti", "Ti", "Ti", "Ti", "Ti", "Ti", "Ti", "Ti", "Ti", "Ti", "Ti", "Ti", "Ti", "Ti", "Ti", "Ti", "Ti", "Ti", "Ti", "Ti", "Ti", "Ti", "Ti"], "cell": [[5.87, 0.0, 0.0], [2.935, 5.083569, 0.0], [-1.4675, 0.847262, 13.911]], "positions": [[0.0, 0.0, 0.0], [7.3375, 4.236308, 2.3185], [1.4675, 2.541785, 0.0], [5.87, 1.694523, 2.3185], [2.935, 0.0, 0.0], [4.4025, 4.236308, 2.3185], [4.4025, 2.541785, 0.0], [2.935, 1.694523, 2.3185], [2.935, 5.083569, 4.637], [1.4675, 4.236308, 6.9555], [1.4675, 2.541785, 4.637], [-0.0, 1.694523, 6.9555], [5.87, 5.083569, 4.637], [4.4025, 4.236308, 6.9555], [4.4025, 2.541785, 4.637], [2.935, 1.694523, 6.9555], [2.935, 5.083569, 9.274], [1.4675, 4.236308, 11.5925], [1.4675, 2.541785, 9.274], [-0.0, 1.694523, 11.5925], [5.87, 5.083569, 9.274], [4.4025, 4.236308, 11.5925], [4.4025, 2.541785, 9.274], [2.935, 1.694523, 11.5925]]}, "relaxed_by_dft_angstrom": {"symbols": ["Ti", "Ti", "Ti", "Ti", "Ti", "Ti", "Ti", "Ti", "Ti", "Ti", "Ti", "Ti", "Ti", "Ti", "Ti", "Ti", "Ti", "Ti", "Ti", "Ti", "Ti", "Ti", "Ti", "Ti"], "cell": [[5.87, 0.0, 0.0], [2.935, 5.083569, 0.0], [-1.4675, 0.847262, 13.911]], "positions": [[0.000113, -6.5e-05, 0.008602], [7.337815, 4.236126, 2.331054], [1.467613, 2.541719, 0.008602], [5.870315, 1.694342, 2.331054], [2.935113, -6.5e-05, 0.008602], [4.402815, 4.236126, 2.331054], [4.402613, 2.541719, 0.008602], [2.935315, 1.694342, 2.331054], [2.935317, 5.083386, 4.650367], [1.467183, 4.236491, 6.942133], [1.467817, 2.541601, 4.650367], [-0.000317, 1.694707, 6.942133], [5.870317, 5.083386, 4.650367], [4.402183, 4.236491, 6.942133], [4.402817, 2.541601, 4.650367], [2.934683, 1.694707, 6.942133], [2.934685, 5.083751, 9.261446], [1.467387, 4.236373, 11.583898], [1.467185, 2.541966, 9.261446], [-0.000113, 1.694589, 11.583898], [5.869685, 5.083751, 9.261446], [4.402387, 4.236373, 11.583898], [4.402185, 2.541966, 9.261446], [2.934887, 1.694589, 11.583898]]}}, {"cell": "close-packed stack, one Pb, with no fault", "k_mesh": [15, 15, 6], "energy_eV": -69521.44643388338, "stress_GPa": [[0.1699, -0.0, -0.0], [-0.0, 0.1699, -0.0], [-0.0, -0.0, -0.2851]], "total_site_moment_bohr_magnetons": 0.0, "start_made_by": "the ideal lattice", "start_angstrom": {"symbols": ["Pb", "Ti", "Ti", "Ti", "Ti", "Ti", "Ti", "Ti", "Ti", "Ti", "Ti", "Ti", "Ti", "Ti", "Ti", "Ti", "Ti", "Ti", "Ti", "Ti", "Ti", "Ti", "Ti", "Ti"], "cell": [[5.898, 0.0, 0.0], [2.949, 5.107818, 0.0], [0.0, 0.0, 13.977]], "positions": [[0.0, 0.0, 0.0], [7.3725, 4.256515, 2.3295], [1.4745, 2.553909, 0.0], [5.898, 1.702606, 2.3295], [2.949, 0.0, 0.0], [4.4235, 4.256515, 2.3295], [4.4235, 2.553909, 0.0], [2.949, 1.702606, 2.3295], [0.0, 0.0, 4.659], [7.3725, 4.256515, 6.9885], [1.4745, 2.553909, 4.659], [5.898, 1.702606, 6.9885], [2.949, 0.0, 4.659], [4.4235, 4.256515, 6.9885], [4.4235, 2.553909, 4.659], [2.949, 1.702606, 6.9885], [0.0, 0.0, 9.318], [7.3725, 4.256515, 11.6475], [1.4745, 2.553909, 9.318], [5.898, 1.702606, 11.6475], [2.949, 0.0, 9.318], [4.4235, 4.256515, 11.6475], [4.4235, 2.553909, 9.318], [2.949, 1.702606, 11.6475]]}, "relaxed_by_dft_angstrom": {"symbols": ["Pb", "Ti", "Ti", "Ti", "Ti", "Ti", "Ti", "Ti", "Ti", "Ti", "Ti", "Ti", "Ti", "Ti", "Ti", "Ti", "Ti", "Ti", "Ti", "Ti", "Ti", "Ti", "Ti", "Ti"], "cell": [[5.898, 0.0, 0.0], [2.949, 5.107818, 0.0], [0.0, 0.0, 13.977]], "positions": [[-0.0, 0.0, -0.0], [7.346197, 4.241329, 2.388126], [1.498929, 2.539805, 0.0], [5.898, 1.732978, 2.388126], [2.949, 0.028208, -0.0], [4.449803, 4.241329, 2.388126], [4.399071, 2.539805, 0.0], [2.949, 1.702606, 2.428012], [-0.0, 0.0, 4.628788], [7.382738, 4.262426, 6.9885], [1.466498, 2.558529, 4.680809], [5.898, 1.690784, 6.9885], [2.949, -0.00924, 4.680809], [4.413262, 4.262426, 6.9885], [4.431502, 2.558529, 4.680809], [2.949, 1.702606, 6.9885], [-0.0, 0.0, 9.348212], [7.346197, 4.241329, 11.588874], [1.466498, 2.558529, 9.296191], [5.898, 1.732978, 11.588874], [2.949, -0.00924, 9.296191], [4.449803, 4.241329, 11.588874], [4.431502, 2.558529, 9.296191], [2.949, 1.702606, 11.548988]]}}, {"cell": "close-packed stack, one Pb in layer 1 from a fault", "k_mesh": [15, 15, 6], "energy_eV": -69521.24175068471, "stress_GPa": [[0.4369, 0.0049, -0.0166], [0.0049, 0.4425, 0.0096], [-0.0166, 0.0096, -0.956]], "total_site_moment_bohr_magnetons": 0.0, "start_made_by": "the ideal lattice", "start_angstrom": {"symbols": ["Pb", "Ti", "Ti", "Ti", "Ti", "Ti", "Ti", "Ti", "Ti", "Ti", "Ti", "Ti", "Ti", "Ti", "Ti", "Ti", "Ti", "Ti", "Ti", "Ti", "Ti", "Ti", "Ti", "Ti"], "cell": [[5.898, 0.0, 0.0], [2.949, 5.107818, 0.0], [-1.4745, 0.851303, 13.977]], "positions": [[0.0, 0.0, 0.0], [7.3725, 4.256515, 2.3295], [1.4745, 2.553909, 0.0], [5.898, 1.702606, 2.3295], [2.949, 0.0, 0.0], [4.4235, 4.256515, 2.3295], [4.4235, 2.553909, 0.0], [2.949, 1.702606, 2.3295], [2.949, 5.107818, 4.659], [1.4745, 4.256515, 6.9885], [1.4745, 2.553909, 4.659], [-0.0, 1.702606, 6.9885], [5.898, 5.107818, 4.659], [4.4235, 4.256515, 6.9885], [4.4235, 2.553909, 4.659], [2.949, 1.702606, 6.9885], [2.949, 5.107818, 9.318], [1.4745, 4.256515, 11.6475], [1.4745, 2.553909, 9.318], [-0.0, 1.702606, 11.6475], [5.898, 5.107818, 9.318], [4.4235, 4.256515, 11.6475], [4.4235, 2.553909, 9.318], [2.949, 1.702606, 11.6475]]}, "relaxed_by_dft_angstrom": {"symbols": ["Pb", "Ti", "Ti", "Ti", "Ti", "Ti", "Ti", "Ti", "Ti", "Ti", "Ti", "Ti", "Ti", "Ti", "Ti", "Ti", "Ti", "Ti", "Ti", "Ti", "Ti", "Ti", "Ti", "Ti"], "cell": [[5.898, 0.0, 0.0], [2.949, 5.107818, 0.0], [-1.4745, 0.851303, 13.977]], "positions": [[-0.000286, 0.000165, -0.030104], [7.360106, 4.246307, 2.383334], [1.484703, 2.548019, 0.027041], [5.900644, 1.718443, 2.383334], [2.948889, 0.009626, 0.027361], [4.438535, 4.247834, 2.379104], [4.415108, 2.549192, 0.027361], [2.949159, 1.702514, 2.471648], [2.951488, 5.106381, 4.619979], [1.480102, 4.261611, 6.975038], [1.464767, 2.559529, 4.695558], [-0.001612, 1.695207, 6.975038], [5.897072, 5.095524, 4.692796], [4.418101, 4.259632, 6.965696], [4.433683, 2.56086, 4.692796], [2.950185, 1.701922, 6.995829], [2.937084, 5.114698, 9.296298], [1.474102, 4.211533, 11.585099], [1.474078, 2.554153, 9.308565], [0.038757, 1.725442, 11.585099], [5.910296, 5.115979, 9.303024], [4.421038, 4.257937, 11.514915], [4.42258, 2.53918, 9.303024], [2.905422, 1.727766, 11.592167]]}}, {"cell": "close-packed stack, one Pb in layer 2 from a fault", "k_mesh": [15, 15, 6], "energy_eV": -69521.07468094604, "stress_GPa": [[0.2957, -0.0038, -0.0031], [-0.0038, 0.2914, 0.0018], [-0.0031, 0.0018, -1.1639]], "total_site_moment_bohr_magnetons": 0.0, "start_made_by": "the ideal lattice", "start_angstrom": {"symbols": ["Ti", "Pb", "Ti", "Ti", "Ti", "Ti", "Ti", "Ti", "Ti", "Ti", "Ti", "Ti", "Ti", "Ti", "Ti", "Ti", "Ti", "Ti", "Ti", "Ti", "Ti", "Ti", "Ti", "Ti"], "cell": [[5.898, 0.0, 0.0], [2.949, 5.107818, 0.0], [-1.4745, 0.851303, 13.977]], "positions": [[0.0, 0.0, 0.0], [7.3725, 4.256515, 2.3295], [1.4745, 2.553909, 0.0], [5.898, 1.702606, 2.3295], [2.949, 0.0, 0.0], [4.4235, 4.256515, 2.3295], [4.4235, 2.553909, 0.0], [2.949, 1.702606, 2.3295], [2.949, 5.107818, 4.659], [1.4745, 4.256515, 6.9885], [1.4745, 2.553909, 4.659], [-0.0, 1.702606, 6.9885], [5.898, 5.107818, 4.659], [4.4235, 4.256515, 6.9885], [4.4235, 2.553909, 4.659], [2.949, 1.702606, 6.9885], [2.949, 5.107818, 9.318], [1.4745, 4.256515, 11.6475], [1.4745, 2.553909, 9.318], [-0.0, 1.702606, 11.6475], [5.898, 5.107818, 9.318], [4.4235, 4.256515, 11.6475], [4.4235, 2.553909, 9.318], [2.949, 1.702606, 11.6475]]}, "relaxed_by_dft_angstrom": {"symbols": ["Ti", "Pb", "Ti", "Ti", "Ti", "Ti", "Ti", "Ti", "Ti", "Ti", "Ti", "Ti", "Ti", "Ti", "Ti", "Ti", "Ti", "Ti", "Ti", "Ti", "Ti", "Ti", "Ti", "Ti"], "cell": [[5.898, 0.0, 0.0], [2.949, 5.107818, 0.0], [-1.4745, 0.851303, 13.977]], "positions": [[0.038606, 0.022392, -0.053671], [7.373104, 4.256167, 2.306591], [1.474411, 2.509279, -0.053671], [5.871844, 1.717707, 2.362719], [2.910854, 0.022024, -0.054061], [4.424256, 4.22583, 2.362498], [4.42343, 2.55395, -0.081398], [2.975952, 1.717294, 2.362498], [2.965729, 5.117808, 4.716203], [1.474737, 4.256378, 6.947221], [1.474213, 2.534426, 4.716203], [0.007962, 1.698009, 7.001583], [5.880847, 5.117721, 4.716], [4.422658, 4.265494, 7.001257], [4.42363, 2.553834, 4.764292], [2.940803, 1.698845, 7.001257], [2.94319, 5.106523, 9.30113], [1.468446, 4.26001, 11.629907], [1.472717, 2.559588, 9.30113], [-0.001056, 1.703216, 11.644767], [5.903037, 5.10491, 9.30246], [4.429183, 4.258124, 11.632115], [4.424998, 2.553044, 9.310857], [2.950448, 1.69688, 11.632115]]}}, {"cell": "close-packed stack, one Pb in layer 3 from a fault", "k_mesh": [15, 15, 6], "energy_eV": -69520.81728021857, "stress_GPa": [[0.3717, -0.0219, -0.0072], [-0.0219, 0.3464, 0.0042], [-0.0072, 0.0042, -1.5329]], "total_site_moment_bohr_magnetons": 0.0, "start_made_by": "the ideal lattice", "start_angstrom": {"symbols": ["Ti", "Ti", "Ti", "Ti", "Ti", "Ti", "Ti", "Ti", "Pb", "Ti", "Ti", "Ti", "Ti", "Ti", "Ti", "Ti", "Ti", "Ti", "Ti", "Ti", "Ti", "Ti", "Ti", "Ti"], "cell": [[5.898, 0.0, 0.0], [2.949, 5.107818, 0.0], [-1.4745, 0.851303, 13.977]], "positions": [[0.0, 0.0, 0.0], [7.3725, 4.256515, 2.3295], [1.4745, 2.553909, 0.0], [5.898, 1.702606, 2.3295], [2.949, 0.0, 0.0], [4.4235, 4.256515, 2.3295], [4.4235, 2.553909, 0.0], [2.949, 1.702606, 2.3295], [2.949, 5.107818, 4.659], [1.4745, 4.256515, 6.9885], [1.4745, 2.553909, 4.659], [-0.0, 1.702606, 6.9885], [5.898, 5.107818, 4.659], [4.4235, 4.256515, 6.9885], [4.4235, 2.553909, 4.659], [2.949, 1.702606, 6.9885], [2.949, 5.107818, 9.318], [1.4745, 4.256515, 11.6475], [1.4745, 2.553909, 9.318], [-0.0, 1.702606, 11.6475], [5.898, 5.107818, 9.318], [4.4235, 4.256515, 11.6475], [4.4235, 2.553909, 9.318], [2.949, 1.702606, 11.6475]]}, "relaxed_by_dft_angstrom": {"symbols": ["Ti", "Ti", "Ti", "Ti", "Ti", "Ti", "Ti", "Ti", "Pb", "Ti", "Ti", "Ti", "Ti", "Ti", "Ti", "Ti", "Ti", "Ti", "Ti", "Ti", "Ti", "Ti", "Ti", "Ti"], "cell": [[5.898, 0.0, 0.0], [2.949, 5.107818, 0.0], [-1.4745, 0.851303, 13.977]], "positions": [[0.000891, -0.000514, 0.048862], [7.340501, 4.233754, 2.283882], [1.463179, 2.560445, -0.025533], [5.901712, 1.741698, 2.283882], [2.948737, -0.015211, -0.018486], [4.456988, 4.237181, 2.286692], [4.436542, 2.561742, -0.018486], [2.947501, 1.703471, 2.244643], [2.945476, 5.109853, 4.654384], [1.453122, 4.240428, 7.035743], [1.497459, 2.540653, 4.68068], [0.003242, 1.729164, 7.035743], [5.895607, 5.135484, 4.680444], [4.446536, 4.243215, 7.031526], [4.398344, 2.542148, 4.680444], [2.946956, 1.703786, 7.0791], [2.946887, 5.109038, 9.270459], [1.48161, 4.268339, 11.637963], [1.467711, 2.557829, 9.336548], [-0.006685, 1.690536, 11.637963], [5.900655, 5.10234, 9.325136], [4.416283, 4.260682, 11.614637], [4.429572, 2.554349, 9.325136], [2.955174, 1.699041, 11.658635]]}}], "run_times": ["r²SCAN lattice constants in the DFT code (2 atoms): 86 s on 16 vCPUs (Intel Xeon).", "r²SCAN equation of state in the DFT code (2 atoms): 23 s on 16 vCPUs (Intel Xeon).", "vibrations with the learned potential PET-MAD (96 atoms): 45 s on 16 vCPUs (AMD EPYC).", "search for sites, and vibrations, with the learned potential PET-MAD (96 atoms): 132 s on 16 vCPUs (AMD EPYC).", "r²SCAN relaxation, 4 runs (24 to 96 atoms): 23 to 297 s each on 16 vCPUs (AMD EPYC).", "r²SCAN relaxation, 4 runs (24 atoms): 325 to 419 s each on 60 vCPUs (AMD EPYC).", "search for states of lower symmetry with the learned potential PET-MAD (24 atoms): 31 s on 16 vCPUs (AMD EPYC)."]}